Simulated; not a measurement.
{"material": "amorphous Al₀.₆Si₀.₄O₁.₇ on InAs", "family": "amorphous insulators on silicon, germanium and other cubic channels", "design": {"channel": "InAs", "host": "Al", "guest": "Si", "share": 0.4, "nitrogen": 0}, "what": "one periodic stack of amorphous Al₀.₆Si₀.₄O₁.₇ and InAs(001), with two interfaces", "formula": "Al40In48As40O126Si27", "method": "A stack is periodic, with two abrupt interfaces on InAs(001), and has no native oxide, interlayer, hydrogen or fixed charge. Both of the channel's faces end in In. The insulator has just enough extra anions to take the electrons of the faces' cut bonds. The insulator was melted and quenched between the faces by the learned potential PET-MAD, with every mass set to 25 u, under restraints that keep the channel whole, its back bonds free of anions, the anions apart and the film unpolarised. Then r²SCAN relaxed it for up to about eight steps at one k-point, with the channel's inner planes held, and lined up the two sides by the potentials at their atoms. The insulator's edges are medians over 6 cells of the glass alone, which PET-MAD quenched and r²SCAN relaxed. They are from PBE0 with 1/ε∞ of exact exchange, in one snapshot of PET-MAD's zero-point and 300 K vibrations. The channel's edges are HSE06's at r²SCAN's lattice, with the valence edge raised as spin–orbit coupling raises r²SCAN's. The code is our DFT code, but for the channel's lattice and spin–orbit shift and the glass's ε∞, which are VASP's.", "check_against_measurements": {"summary": "This method failed its check, against internal photoemission from one group on 12 channels and photoemission from seven groups on silicon. Between channels, a change in the insulator's conduction edge over the channel's valence edge was 0.68 eV off (root mean square), where 0.5 was allowed and predicting no change gives 0.70. A change of insulator was 0.69 eV off for electrons, against 0.64, and 0.87 for holes, against 0.92. Without silica, both were about twice as far off as predicting no change. Against internal photoemission, the conduction edges of insulators other than silica lay 0.5 eV too low on silicon, on average, and 0.5 eV too high on germanium. Barriers for holes were 0.7 eV too high on average, and Al₂O₃'s and HfO₂'s on silicon 0.9 to 2.3 eV too high. Nine of the alloy channels weren't compared, SiGe among them. The channel's gap, which the barrier for electrons subtracts, is unchecked, as are the density, the permittivity and the bonds.", "properties": {}}, "caveats": ["The potential feels no long-range field, and it sets where the ions near the interface end up, and so the interface's dipole. Melting eight pairs again in r²SCAN moved their mean barriers by up to 0.7 eV, and the standard errors leave that out.", "A stack has a gap if r²SCAN gives it over 0.3 eV at its one k-point. The others are averaged in, and the mean is unsound if they are the majority.", "By our own rule, a cell is partly crystallised if its cations' strongest Bragg peak is over half a perfect crystal's. Glassy ones have 0.15 to 0.4 of it, and some lie between.", "The hybrid's gaps of these glasses can miss those of real films by about 2 eV either way. Silica's is 9.9 eV against a measured 8.9 (Afanas'ev and Stesmans, 2000)."], "against_photoemission": "This very pair wasn't compared. In the check's Al₂O₃ on InAs, the insulator's conduction edge over the channel's valence edge is 0.26 eV above one group's measured value, and the barrier for holes is 0.80 eV above what follows from that group's gap of the insulator. This design may miss by another amount.", "this_stack": {"electron_barrier_ev": 3.755, "hole_barrier_ev": 4.147, "r2scan_gap_at_one_k_point_ev": 1.229}, "mean_of_all_stacks": {"electron_barrier_ev": 4.294, "hole_barrier_ev": 3.61, "percent_with_a_gap": 100.0}, "partly_crystallised": false, "strongest_bragg_peak_of_the_cations": 0.176, "mean_atom_of_the_channel_faces": {"bonds_to_insulator_anions": 2.438, "bonds_to_insulator_cations": 0.625, "bonds_along_the_face": 0.0, "share_with_under_four_bonds": 0.062}, "largest_force_left_ev_angstrom": 0.036, "quench_ps": 13.8, "structure_from_learned_potential": {"lattice_angstrom": [[12.219, 0.0, 0.0], [0.0, 12.219, 0.0], [0.0, 0.0, 34.427]], "sites_fractional": [["In", 0.9936, 0.0132, 0.442], ["In", 0.2329, 0.2334, 0.4279], ["In", 0.0307, 0.523, 0.4322], ["In", 0.2403, 0.7479, 0.4513], ["In", 0.5105, 0.9965, 0.4578], ["In", 0.7678, 0.2985, 0.4431], ["In", 0.5053, 0.5142, 0.4381], ["In", 0.763, 0.7614, 0.4371], ["As", 0.1252, 0.3772, 0.389], ["As", 0.3903, 0.1129, 0.4031], ["As", 0.1296, 0.8828, 0.4045], ["As", 0.378, 0.6492, 0.4009], ["As", 0.624, 0.3826, 0.3952], ["As", 0.8703, 0.145, 0.4004], ["As", 0.6185, 0.8844, 0.4018], ["As", 0.8881, 0.6353, 0.3946], ["In", 0.995, 0.2481, 0.3516], ["In", 0.2563, 0.9997, 0.3564], ["In", 0.0133, 0.7614, 0.3536], ["In", 0.2625, 0.5133, 0.3552], ["In", 0.5019, 0.2477, 0.3552], ["In", 0.7483, 0.0067, 0.3575], ["In", 0.5065, 0.7584, 0.3549], ["In", 0.7541, 0.5068, 0.3548], ["As", 0.125, 0.125, 0.3105], ["As", 0.375, 0.375, 0.3105], ["As", 0.125, 0.625, 0.3105], ["As", 0.375, 0.875, 0.3105], ["As", 0.625, 0.125, 0.3105], ["As", 0.875, 0.375, 0.3105], ["As", 0.625, 0.625, 0.3105], ["As", 0.875, 0.875, 0.3105], ["In", 0.0, 0.0, 0.2662], ["In", 0.25, 0.25, 0.2662], ["In", 0.0, 0.5, 0.2662], ["In", 0.25, 0.75, 0.2662], ["In", 0.5, 0.0, 0.2662], ["In", 0.75, 0.25, 0.2662], ["In", 0.5, 0.5, 0.2662], ["In", 0.75, 0.75, 0.2662], ["As", 0.125, 0.375, 0.2218], ["As", 0.375, 0.125, 0.2218], ["As", 0.125, 0.875, 0.2218], ["As", 0.375, 0.625, 0.2218], ["As", 0.625, 0.375, 0.2218], ["As", 0.875, 0.125, 0.2218], ["As", 0.625, 0.875, 0.2218], ["As", 0.875, 0.625, 0.2218], ["In", 0.0, 0.25, 0.1775], ["In", 0.25, 0.0, 0.1775], ["In", 0.0, 0.75, 0.1775], ["In", 0.25, 0.5, 0.1775], ["In", 0.5, 0.25, 0.1775], ["In", 0.75, 0.0, 0.1775], ["In", 0.5, 0.75, 0.1775], ["In", 0.75, 0.5, 0.1775], ["As", 0.125, 0.125, 0.1331], ["As", 0.375, 0.375, 0.1331], ["As", 0.125, 0.625, 0.1331], ["As", 0.375, 0.875, 0.1331], ["As", 0.625, 0.125, 0.1331], ["As", 0.875, 0.375, 0.1331], ["As", 0.625, 0.625, 0.1331], ["As", 0.875, 0.875, 0.1331], ["In", 0.0027, 0.0024, 0.0881], ["In", 0.2562, 0.2431, 0.0891], ["In", 0.9994, 0.4987, 0.0895], ["In", 0.245, 0.7537, 0.0872], ["In", 0.5028, 0.9979, 0.0892], ["In", 0.7547, 0.249, 0.0878], ["In", 0.4989, 0.4978, 0.0901], ["In", 0.7513, 0.7499, 0.0911], ["As", 0.1185, 0.3608, 0.0487], ["As", 0.3816, 0.1204, 0.042], ["As", 0.14, 0.8982, 0.0441], ["As", 0.3645, 0.608, 0.0467], ["As", 0.6218, 0.3742, 0.0429], ["As", 0.8768, 0.1234, 0.0418], ["As", 0.6212, 0.8623, 0.0475], ["As", 0.88, 0.6339, 0.0445], ["In", 0.9925, 0.2574, 0.9981], ["In", 0.3122, 0.9696, 0.9903], ["In", 0.0064, 0.7745, 0.005], ["In", 0.2134, 0.5011, 0.0051], ["In", 0.5291, 0.2201, 0.9994], ["In", 0.7512, 0.9814, 0.0039], ["In", 0.4694, 0.7512, 0.0058], ["In", 0.709, 0.5482, 0.0128], ["O", 0.4488, 0.9079, 0.5036], ["O", 0.747, 0.8326, 0.7914], ["Al", 0.5738, 0.2692, 0.8931], ["O", 0.6062, 0.6583, 0.6913], ["Al", 0.0624, 0.7255, 0.6334], ["O", 0.5703, 0.445, 0.7004], ["O", 0.2794, 0.4917, 0.5166], ["O", 0.1279, 0.6421, 0.993], ["O", 0.326, 0.0883, 0.9436], ["O", 0.215, 0.7219, 0.5129], ["O", 0.9511, 0.5495, 0.6817], ["O", 0.2043, 0.6114, 0.7168], ["O", 0.5056, 0.5512, 0.838], ["Si", 0.0766, 0.8942, 0.9151], ["O", 0.618, 0.0869, 0.7044], ["O", 0.6876, 0.081, 0.6093], ["O", 0.2377, 0.1437, 0.8833], ["Al", 0.1075, 0.7663, 0.8242], ["O", 0.3558, 0.6448, 0.7712], ["Si", 0.7705, 0.1465, 0.5797], ["Si", 0.6216, 0.7542, 0.6598], ["Al", 0.4943, 0.2253, 0.8168], ["Si", 0.5563, 0.0943, 0.6011], ["O", 0.6717, 0.1511, 0.8886], ["O", 0.0615, 0.1856, 0.6656], ["Al", 0.2867, 0.87, 0.8658], ["O", 0.9597, 0.3015, 0.493], ["Si", 0.6431, 0.15, 0.503], ["Al", 0.1021, 0.5484, 0.6863], ["Al", 0.4195, 0.1934, 0.5423], ["O", 0.5351, 0.7465, 0.6254], ["O", 0.7969, 0.7699, 0.8603], ["O", 0.1071, 0.4082, 0.7018], ["Si", 0.1469, 0.1464, 0.8472], ["Al", 0.8089, 0.6628, 0.8917], ["O", 0.8983, 0.1042, 0.5791], ["Si", 0.3312, 0.0541, 0.8046], ["Si", 0.5019, 0.139, 0.6885], ["Al", 0.0205, 0.3162, 0.6725], ["O", 0.5124, 0.1241, 0.5048], ["O", 0.7786, 0.7189, 0.5732], ["O", 0.2846, 0.8237, 0.7215], ["Al", 0.61, 0.4953, 0.8716], ["Al", 0.4969, 0.6421, 0.7945], ["O", 0.4398, 0.017, 0.7063], ["O", 0.9417, 0.8267, 0.6134], ["Al", 0.3875, 0.0911, 0.8925], ["Al", 0.8338, 0.8779, 0.9341], ["O", 0.9653, 0.839, 0.8213], ["O", 0.7529, 0.4326, 0.803], ["O", 0.0812, 0.2571, 0.8559], ["O", 0.39, 0.301, 0.5124], ["Al", 0.245, 0.734, 0.5629], ["O", 0.914, 0.5753, 0.8899], ["Si", 0.9882, 0.0747, 0.5462], ["O", 0.9571, 0.4817, 0.7546], ["O", 0.852, 0.2598, 0.8323], ["Si", 0.3133, 0.3831, 0.4902], ["Al", 0.1302, 0.4982, 0.6019], ["Al", 0.6999, 0.0823, 0.8438], ["O", 0.3127, 0.2243, 0.5795], ["O", 0.085, 0.795, 0.9459], ["O", 0.5406, 0.6589, 0.5492], ["O", 0.3266, 0.0497, 0.5442], ["Al", 0.2355, 0.5172, 0.9058], ["O", 0.7554, 0.5284, 0.7254], ["O", 0.3052, 0.4764, 0.8643], ["O", 0.5752, 0.5802, 0.7609], ["Si", 0.9176, 0.5104, 0.6371], ["O", 0.0194, 0.4235, 0.626], ["O", 0.0939, 0.165, 0.5421], ["Al", 0.1567, 0.7532, 0.72], ["Al", 0.8711, 0.5128, 0.7941], ["O", 0.5312, 0.1974, 0.5741], ["Al", 0.021, 0.8433, 0.5694], ["O", 0.1953, 0.3185, 0.4838], ["Al", 0.7763, 0.4119, 0.5798], ["O", 0.5767, 0.5119, 0.4955], ["O", 0.6667, 0.6084, 0.4376], ["O", 0.7826, 0.7398, 0.9345], ["O", 0.6025, 0.8741, 0.6808], ["O", 0.4412, 0.3577, 0.8151], ["O", 0.3556, 0.8681, 0.909], ["O", 0.0965, 0.469, 0.8934], ["O", 0.6463, 0.2211, 0.8158], ["Al", 0.2885, 0.7956, 0.7754], ["Si", 0.4768, 0.8888, 0.9262], ["O", 0.082, 0.6398, 0.8452], ["Si", 0.8419, 0.7726, 0.8165], ["O", 0.0648, 0.0437, 0.8483], ["Al", 0.7129, 0.5562, 0.4823], ["Si", 0.9223, 0.4229, 0.5075], ["Al", 0.9854, 0.305, 0.8229], ["O", 0.1375, 0.5958, 0.6398], ["Si", 0.8407, 0.7373, 0.6133], ["O", 0.1348, 0.5766, 0.5603], ["O", 0.6801, 0.3666, 0.8683], ["O", 0.2246, 0.1319, 0.8088], ["O", 0.4173, 0.3857, 0.6491], ["O", 0.0206, 0.507, 0.4949], ["O", 0.7599, 0.8804, 0.5249], ["Al", 0.7978, 0.9837, 0.4937], ["O", 0.3113, 0.954, 0.7732], ["O", 0.9704, 0.3866, 0.9621], ["O", 0.2665, 0.787, 0.8259], ["O", 0.1423, 0.8567, 0.8754], ["O", 0.3652, 0.832, 0.5673], ["O", 0.7521, 0.7512, 0.647], ["O", 0.1123, 0.2312, 0.949], ["O", 0.4651, 0.4605, 0.5631], ["Al", 0.6428, 0.6965, 0.9347], ["O", 0.7634, 0.2734, 0.5862], ["O", 0.642, 0.1012, 0.9854], ["O", 0.7253, 0.105, 0.537], ["O", 0.338, 0.639, 0.5838], ["Si", 0.2893, 0.5413, 0.7468], ["O", 0.7819, 0.6784, 0.497], ["O", 0.8266, 0.0271, 0.8409], ["O", 0.4938, 0.1211, 0.6425], ["Al", 0.1901, 0.1247, 0.9313], ["O", 0.3492, 0.9961, 0.8484], ["O", 0.858, 0.9063, 0.455], ["Al", 0.3226, 0.3094, 0.6221], ["O", 0.1358, 0.7813, 0.5924], ["O", 0.2659, 0.23, 0.6583], ["O", 0.062, 0.9712, 0.5566], ["O", 0.9509, 0.7756, 0.5332], ["O", 0.1218, 0.0013, 0.9361], ["O", 0.6023, 0.6425, 0.9791], ["O", 0.6755, 0.2705, 0.4908], ["O", 0.8959, 0.4338, 0.5522], ["O", 0.2612, 0.6453, 0.9221], ["Al", 0.3045, 0.9682, 0.7194], ["O", 0.5808, 0.9174, 0.7551], ["O", 0.4655, 0.1953, 0.8671], ["O", 0.043, 0.2904, 0.7781], ["O", 0.2186, 0.4323, 0.9485], ["Si", 0.4219, 0.4421, 0.8499], ["Si", 0.8188, 0.7646, 0.5308], ["Al", 0.0885, 0.3717, 0.9347], ["Al", 0.1512, 0.5798, 0.5089], ["Si", 0.18, 0.129, 0.6591], ["O", 0.476, 0.9027, 0.9735], ["Si", 0.7383, 0.3204, 0.8272], ["O", 0.2993, 0.7982, 0.9864], ["O", 0.0679, 0.7547, 0.6825], ["O", 0.4682, 0.2549, 0.7066], ["O", 0.4334, 0.1239, 0.7901], ["Al", 0.4616, 0.7207, 0.5841], ["O", 0.5103, 0.0125, 0.911], ["O", 0.9683, 0.4552, 0.8306], ["Si", 0.0166, 0.5398, 0.864], ["O", 0.5478, 0.2281, 0.9402], ["O", 0.6833, 0.0553, 0.4709], ["O", 0.9356, 0.6359, 0.6182], ["O", 0.2133, 0.0439, 0.694], ["O", 0.6127, 0.9783, 0.8269], ["O", 0.8651, 0.6509, 0.802], ["Si", 0.6199, 0.8748, 0.7981], ["O", 0.9471, 0.9089, 0.9009], ["Al", 0.8721, 0.461, 0.7135], ["O", 0.9261, 0.0583, 0.5043], ["Al", 0.2061, 0.7194, 0.9592], ["Al", 0.2186, 0.1144, 0.5727], ["O", 0.555, 0.789, 0.9155], ["O", 0.2039, 0.4737, 0.7724], ["O", 0.1401, 0.769, 0.7713], ["O", 0.5335, 0.7753, 0.8074], ["O", 0.6821, 0.4919, 0.556], ["Al", 0.6318, 0.0843, 0.9331], ["O", 0.1812, 0.0665, 0.6174], ["O", 0.6775, 0.5941, 0.8982], ["O", 0.3688, 0.4607, 0.722], ["O", 0.8166, 0.4507, 0.4778], ["Si", 0.5719, 0.9631, 0.7126], ["Si", 0.4527, 0.3882, 0.6935], ["O", 0.8873, 0.8836, 0.9818], ["Al", 0.3316, 0.5027, 0.5662], ["O", 0.1621, 0.6004, 0.4567], ["O", 0.7293, 0.9721, 0.9378], ["Si", 0.6276, 0.5529, 0.7195], ["Al", 0.9465, 0.9674, 0.8497], ["O", 0.8912, 0.3421, 0.6887], ["O", 0.506, 0.9849, 0.5792], ["O", 0.4989, 0.4105, 0.889], ["O", 0.7997, 0.4736, 0.6256], ["Si", 0.4142, 0.9456, 0.5467], ["O", 0.251, 0.4228, 0.5991], ["Si", 0.5621, 0.5292, 0.5434], ["Al", 0.087, 0.4042, 0.7549], ["O", 0.3613, 0.4126, 0.4483], ["O", 0.1096, 0.137, 0.4582], ["Al", 0.084, 0.2324, 0.495]]}, "structure_after_r2scan": {"lattice_angstrom": [[12.219, 0.0, 0.0], [0.0, 12.219, 0.0], [0.0, 0.0, 34.427]], "sites_fractional": [["In", 0.9891, 0.0056, 0.4414], ["In", 0.2313, 0.2299, 0.4278], ["In", 0.0277, 0.5171, 0.4319], ["In", 0.2377, 0.7422, 0.4526], ["In", 0.5028, 0.9841, 0.4573], ["In", 0.7632, 0.2934, 0.4426], ["In", 0.5008, 0.5092, 0.4369], ["In", 0.7566, 0.7489, 0.4391], ["As", 0.1224, 0.3723, 0.389], ["As", 0.3877, 0.1084, 0.4032], ["As", 0.1286, 0.8773, 0.4048], ["As", 0.373, 0.6456, 0.4011], ["As", 0.6211, 0.3782, 0.3946], ["As", 0.8657, 0.1399, 0.4006], ["As", 0.6157, 0.876, 0.4021], ["As", 0.8852, 0.6312, 0.395], ["In", 0.9907, 0.2437, 0.3519], ["In", 0.2532, 0.9975, 0.3567], ["In", 0.0104, 0.7581, 0.3543], ["In", 0.2593, 0.5098, 0.3556], ["In", 0.4982, 0.2438, 0.3553], ["In", 0.7443, 0.0019, 0.3582], ["In", 0.5026, 0.7541, 0.3549], ["In", 0.7518, 0.5034, 0.3549], ["As", 0.125, 0.125, 0.3105], ["As", 0.375, 0.375, 0.3105], ["As", 0.125, 0.625, 0.3105], ["As", 0.375, 0.875, 0.3105], ["As", 0.625, 0.125, 0.3105], ["As", 0.875, 0.375, 0.3105], ["As", 0.625, 0.625, 0.3105], ["As", 0.875, 0.875, 0.3105], ["In", 0.0, 0.0, 0.2662], ["In", 0.25, 0.25, 0.2662], ["In", 0.0, 0.5, 0.2662], ["In", 0.25, 0.75, 0.2662], ["In", 0.5, 0.0, 0.2662], ["In", 0.75, 0.25, 0.2662], ["In", 0.5, 0.5, 0.2662], ["In", 0.75, 0.75, 0.2662], ["As", 0.125, 0.375, 0.2218], ["As", 0.375, 0.125, 0.2218], ["As", 0.125, 0.875, 0.2218], ["As", 0.375, 0.625, 0.2218], ["As", 0.625, 0.375, 0.2218], ["As", 0.875, 0.125, 0.2218], ["As", 0.625, 0.875, 0.2218], ["As", 0.875, 0.625, 0.2218], ["In", 0.0, 0.25, 0.1775], ["In", 0.25, 0.0, 0.1775], ["In", 0.0, 0.75, 0.1775], ["In", 0.25, 0.5, 0.1775], ["In", 0.5, 0.25, 0.1775], ["In", 0.75, 0.0, 0.1775], ["In", 0.5, 0.75, 0.1775], ["In", 0.75, 0.5, 0.1775], ["As", 0.125, 0.125, 0.1331], ["As", 0.375, 0.375, 0.1331], ["As", 0.125, 0.625, 0.1331], ["As", 0.375, 0.875, 0.1331], ["As", 0.625, 0.125, 0.1331], ["As", 0.875, 0.375, 0.1331], ["As", 0.625, 0.625, 0.1331], ["As", 0.875, 0.875, 0.1331], ["In", 0.0038, 0.0009, 0.088], ["In", 0.2577, 0.2411, 0.089], ["In", 0.0006, 0.4969, 0.0892], ["In", 0.2454, 0.7526, 0.0872], ["In", 0.5031, 0.9975, 0.0887], ["In", 0.7544, 0.2481, 0.0876], ["In", 0.5002, 0.496, 0.0897], ["In", 0.7516, 0.7488, 0.0906], ["As", 0.1166, 0.3553, 0.0485], ["As", 0.378, 0.1156, 0.041], ["As", 0.1382, 0.894, 0.0429], ["As", 0.3614, 0.6038, 0.0465], ["As", 0.6214, 0.3706, 0.0419], ["As", 0.8739, 0.1186, 0.0416], ["As", 0.6179, 0.8579, 0.047], ["As", 0.8793, 0.6304, 0.044], ["In", 0.9872, 0.2532, 0.9981], ["In", 0.3068, 0.9623, 0.9898], ["In", 0.0032, 0.7689, 0.0038], ["In", 0.2096, 0.4971, 0.0048], ["In", 0.5275, 0.2148, 0.999], ["In", 0.748, 0.976, 0.0034], ["In", 0.4663, 0.7457, 0.0054], ["In", 0.7099, 0.5436, 0.0115], ["O", 0.4381, 0.8964, 0.5033], ["O", 0.7372, 0.8224, 0.7895], ["Al", 0.5638, 0.2575, 0.8923], ["O", 0.5938, 0.6432, 0.6914], ["Al", 0.05, 0.711, 0.6335], ["O", 0.5582, 0.43, 0.6998], ["O", 0.2763, 0.4845, 0.517], ["O", 0.1232, 0.6356, 0.9909], ["O", 0.315, 0.0793, 0.9424], ["O", 0.2074, 0.7137, 0.5138], ["O", 0.9337, 0.5374, 0.6796], ["O", 0.194, 0.5986, 0.7171], ["O", 0.4958, 0.5389, 0.8376], ["Si", 0.0664, 0.8866, 0.9133], ["O", 0.6071, 0.0734, 0.7043], ["O", 0.6794, 0.0746, 0.6075], ["O", 0.2278, 0.1313, 0.8815], ["Al", 0.0981, 0.7571, 0.8245], ["O", 0.3447, 0.6308, 0.7709], ["Si", 0.7594, 0.1413, 0.5774], ["Si", 0.6118, 0.7404, 0.6607], ["Al", 0.4847, 0.214, 0.8161], ["Si", 0.5472, 0.0835, 0.6002], ["O", 0.6621, 0.1404, 0.8876], ["O", 0.0518, 0.177, 0.6654], ["Al", 0.2784, 0.8585, 0.8654], ["O", 0.9556, 0.2938, 0.4923], ["Si", 0.6337, 0.141, 0.5009], ["Al", 0.085, 0.546, 0.6865], ["Al", 0.4108, 0.1828, 0.5415], ["O", 0.5261, 0.7351, 0.626], ["O", 0.7846, 0.7516, 0.8572], ["O", 0.0928, 0.4023, 0.7002], ["Si", 0.1375, 0.1342, 0.8453], ["Al", 0.798, 0.6504, 0.8906], ["O", 0.8882, 0.1019, 0.5777], ["Si", 0.3235, 0.0417, 0.8037], ["Si", 0.4916, 0.1247, 0.6878], ["Al", 0.0096, 0.3082, 0.6707], ["O", 0.5033, 0.1141, 0.5038], ["O", 0.7659, 0.7173, 0.5743], ["O", 0.2714, 0.8116, 0.7209], ["Al", 0.5992, 0.4838, 0.8715], ["Al", 0.4857, 0.6286, 0.7943], ["O", 0.4288, 0.0029, 0.7053], ["O", 0.9327, 0.8149, 0.616], ["Al", 0.3773, 0.0797, 0.8918], ["Al", 0.825, 0.869, 0.9333], ["O", 0.9543, 0.8278, 0.8201], ["O", 0.744, 0.4227, 0.8031], ["O", 0.0739, 0.2461, 0.8533], ["O", 0.3847, 0.2938, 0.5128], ["Al", 0.2325, 0.7186, 0.5642], ["O", 0.9024, 0.562, 0.8883], ["Si", 0.979, 0.0679, 0.5457], ["O", 0.9454, 0.4691, 0.7527], ["O", 0.8436, 0.2507, 0.8321], ["Si", 0.3089, 0.376, 0.4901], ["Al", 0.1205, 0.4868, 0.601], ["Al", 0.6892, 0.07, 0.8434], ["O", 0.3031, 0.2128, 0.5788], ["O", 0.0797, 0.7892, 0.9444], ["O", 0.531, 0.6523, 0.5492], ["O", 0.3163, 0.0376, 0.5438], ["Al", 0.2264, 0.5111, 0.9043], ["O", 0.742, 0.5119, 0.725], ["O", 0.2949, 0.466, 0.8632], ["O", 0.5617, 0.564, 0.7607], ["Si", 0.9042, 0.4973, 0.6351], ["O", 0.0072, 0.4116, 0.624], ["O", 0.0868, 0.1553, 0.5413], ["Al", 0.1458, 0.739, 0.7211], ["Al", 0.8622, 0.5018, 0.7928], ["O", 0.5207, 0.187, 0.5737], ["Al", 0.0115, 0.8367, 0.5718], ["O", 0.1904, 0.3119, 0.4841], ["Al", 0.7673, 0.4068, 0.5759], ["O", 0.5588, 0.5045, 0.4948], ["O", 0.6623, 0.5986, 0.4412], ["O", 0.7733, 0.7314, 0.9324], ["O", 0.5939, 0.86, 0.6817], ["O", 0.4314, 0.3461, 0.8146], ["O", 0.3459, 0.8629, 0.9088], ["O", 0.0876, 0.4597, 0.8926], ["O", 0.637, 0.2106, 0.8154], ["Al", 0.279, 0.7835, 0.7752], ["Si", 0.4681, 0.8811, 0.9259], ["O", 0.0715, 0.6301, 0.8449], ["Si", 0.8325, 0.7601, 0.814], ["O", 0.0533, 0.0332, 0.8459], ["Al", 0.7041, 0.5445, 0.4871], ["Si", 0.9187, 0.4152, 0.5066], ["Al", 0.9765, 0.2939, 0.8212], ["O", 0.1254, 0.5822, 0.639], ["Si", 0.8302, 0.7266, 0.6143], ["O", 0.1298, 0.5701, 0.5603], ["O", 0.6699, 0.3555, 0.8681], ["O", 0.2157, 0.1181, 0.8071], ["O", 0.4069, 0.373, 0.6481], ["O", 0.0174, 0.4993, 0.4946], ["O", 0.7505, 0.8729, 0.5233], ["Al", 0.7904, 0.976, 0.4922], ["O", 0.3031, 0.9414, 0.7723], ["O", 0.9656, 0.3846, 0.963], ["O", 0.2587, 0.775, 0.8256], ["O", 0.1326, 0.848, 0.8736], ["O", 0.3551, 0.821, 0.5679], ["O", 0.7427, 0.7356, 0.6485], ["O", 0.1053, 0.2266, 0.9479], ["O", 0.4629, 0.4525, 0.565], ["Al", 0.6334, 0.6882, 0.9339], ["O", 0.7483, 0.269, 0.5815], ["O", 0.6405, 0.0965, 0.9843], ["O", 0.7167, 0.0968, 0.5349], ["O", 0.3304, 0.6277, 0.5848], ["Si", 0.2782, 0.527, 0.7464], ["O", 0.7769, 0.6689, 0.4988], ["O", 0.8161, 0.0166, 0.8396], ["O", 0.4853, 0.106, 0.6418], ["Al", 0.1798, 0.1178, 0.9298], ["O", 0.3414, 0.9841, 0.8472], ["O", 0.8519, 0.8986, 0.4538], ["Al", 0.3118, 0.2975, 0.6213], ["O", 0.1258, 0.7718, 0.594], ["O", 0.256, 0.2188, 0.6576], ["O", 0.0503, 0.9642, 0.558], ["O", 0.9412, 0.7702, 0.5356], ["O", 0.1069, 0.9968, 0.9332], ["O", 0.5977, 0.6374, 0.9792], ["O", 0.6641, 0.2618, 0.4884], ["O", 0.8918, 0.4264, 0.5514], ["O", 0.2518, 0.6413, 0.9186], ["Al", 0.293, 0.9558, 0.7189], ["O", 0.5665, 0.906, 0.7555], ["O", 0.4554, 0.184, 0.8662], ["O", 0.03, 0.2777, 0.7758], ["O", 0.2129, 0.4292, 0.9477], ["Si", 0.4117, 0.4304, 0.8493], ["Si", 0.8096, 0.7585, 0.5318], ["Al", 0.0826, 0.3681, 0.9354], ["Al", 0.1472, 0.5719, 0.5086], ["Si", 0.1694, 0.1187, 0.6589], ["O", 0.4705, 0.8975, 0.973], ["Si", 0.7293, 0.31, 0.8272], ["O", 0.2953, 0.7899, 0.9845], ["O", 0.0541, 0.7249, 0.6842], ["O", 0.456, 0.2406, 0.7054], ["O", 0.4249, 0.1125, 0.7891], ["Al", 0.4517, 0.712, 0.5846], ["O", 0.5016, 0.004, 0.9102], ["O", 0.9611, 0.445, 0.8289], ["Si", 0.007, 0.5286, 0.8631], ["O", 0.5396, 0.2183, 0.9395], ["O", 0.675, 0.0463, 0.4693], ["O", 0.9243, 0.6236, 0.6164], ["O", 0.2025, 0.0322, 0.6934], ["O", 0.6027, 0.9647, 0.827], ["O", 0.8581, 0.6411, 0.7974], ["Si", 0.6101, 0.8622, 0.7978], ["O", 0.9368, 0.8968, 0.899], ["Al", 0.859, 0.4475, 0.712], ["O", 0.9193, 0.0497, 0.5036], ["Al", 0.2012, 0.7131, 0.9572], ["Al", 0.2091, 0.1031, 0.5722], ["O", 0.5434, 0.7792, 0.9149], ["O", 0.1926, 0.4583, 0.7716], ["O", 0.1299, 0.7576, 0.7717], ["O", 0.5255, 0.761, 0.8068], ["O", 0.6812, 0.492, 0.5482], ["Al", 0.6237, 0.0753, 0.9326], ["O", 0.1708, 0.0565, 0.617], ["O", 0.6663, 0.5829, 0.898], ["O", 0.3565, 0.4463, 0.7211], ["O", 0.8113, 0.4423, 0.4781], ["Si", 0.5609, 0.9501, 0.7129], ["Si", 0.4407, 0.374, 0.6928], ["O", 0.8816, 0.8761, 0.9802], ["Al", 0.3274, 0.4916, 0.5669], ["O", 0.1589, 0.5945, 0.4565], ["O", 0.7205, 0.9627, 0.9366], ["Si", 0.6146, 0.5375, 0.7195], ["Al", 0.9355, 0.9562, 0.848], ["O", 0.8785, 0.3317, 0.6855], ["O", 0.4979, 0.9739, 0.5781], ["O", 0.4882, 0.3984, 0.8883], ["O", 0.7857, 0.4653, 0.6221], ["Si", 0.4039, 0.9335, 0.5466], ["O", 0.2417, 0.4113, 0.598], ["Si", 0.552, 0.5236, 0.5422], ["Al", 0.0754, 0.3917, 0.7531], ["O", 0.3553, 0.4047, 0.4479], ["O", 0.1061, 0.1306, 0.4571], ["Al", 0.0798, 0.2242, 0.4942]]}, "definitions": "The barrier for holes is the channel's valence edge less the insulator's, and that for electrons is the insulator's conduction edge less the channel's. By our own rule, the glass's valence edge passes over one filled level for every 20 anions, which in oxides usually puts it 0.2 to 0.7 eV under the highest, and with nitrogen can put it further. Its conduction edge passes over up to as many empty levels that are spread over fewer than ten atoms.", "run_times": ["r²SCAN and HSE06 on the channel's crystal in our DFT code (8 atoms): 52 s on 16 vCPUs (AMD EPYC).", "melt, quench and vibrations of the glass with PET-MAD, 6 runs (116 atoms): 2,317 to 2,415 s each on 4 vCPUs (AMD EPYC).", "r²SCAN relaxation of the glass in our DFT code, 6 runs (116 atoms): 118 to 211 s each on 16 vCPUs (AMD EPYC, Intel Xeon).", "levels of the glass in our DFT code, once with HSE06 and twice with dielectric-dependent PBE0, 6 runs (116 atoms): 167 to 314 s each on 16 vCPUs (AMD EPYC, Intel Xeon).", "melt and quench of the insulator on the channel with PET-MAD, 10 runs (281 atoms): 688 to 1,924 s each on 16 vCPUs (AMD EPYC, Intel Xeon).", "r²SCAN relaxation of the stack in our DFT code, 10 runs (281 atoms): 250 to 526 s each on 16 vCPUs (AMD EPYC, Intel Xeon)."]}